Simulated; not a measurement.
{"formula": "RbAgCuCl5", "space_group": "C2/c", "property": "Bader charges", "method": {"name": "r²SCAN+U+rVV10 (U = 3 eV on Cu), with Bader's analysis of the density", "program": "our DFT code", "known_error": "In our tests on over 100 crystals, our DFT code's and VASP's mean charges of an element differed by 0.01 e in the median, and by about 0.3 e at most, in perchlorates, where our DFT code's match a calculation with all the electrons."}, "notes": ["Sites are numbered by element in the order of the structure's list, and are given only where an element's atoms differ by 0.05 e or more.", "A Bader charge is not an oxidation state: in a salt it's usually smaller, and in an alloy it also counts how the atoms share the space.", "Our own script averages the atoms' charges, and gives any maximum of the density on a bond between two like atoms of a non-metal or metalloid to those atoms.", "The remaining notes are on the crystal's structure and ground state.", "In our tests on five chlorides and bromides, the gap in r²SCAN with a U was up to 1.5 eV too narrow.", "r²SCAN+U+rVV10 can choose the wrong magnetic order, or give one to a crystal that really has none.", "Where Cu is beyond divalent, the gap and the moments can be false: r²SCAN with a U gave both to LaCuO₃, whose films are paramagnetic metals (Wang et al., arXiv:2504.07369, 2025)."], "values": {"mean_charges_e": {"Rb": 0.87, "Ag": 0.85, "Cu": 0.97, "Cl": -0.54}, "charges_of_unlike_sites_e": {"Cl1": -0.47, "Cl2": -0.61, "Cl3": -0.51}, "mean_basin_volumes_Å3": {"Rb": 26.9, "Ag": 17.2, "Cu": 13.7, "Cl": 29.8}}, "structure": {"cell": {"a": 7.555, "b": 12.791, "c": 9.14, "beta": 110.46}, "sites": [["Rb", "4e", 0, 0.3288, 0.25], ["Ag", "4a", 0, 0, 0], ["Cu", "4e", 0, 0.6636, 0.25], ["Cl", "4e", 0, 0.0676, 0.25], ["Cl", "8f", 0.0538, 0.2231, 0.5867], ["Cl", "8f", 0.1638, 0.4542, 0.9362]], "relaxed_in": "r²SCAN+U+rVV10 (U = 3 eV on Cu)", "starting_structure": "a calculated one from the Alexandria database"}, "ground_state": {"method": "r²SCAN+U+rVV10", "program": "our DFT code", "energy_above_hull_meV_per_atom": 87, "magnetic_order": "antiferromagnetic"}, "run_times": {"this_property": ["Our DFT code, r²SCAN+U+rVV10 single point with Bader charges (32 atoms, 120 k-points, spin-polarised): 5.0 min on 16 vCPUs (Intel Xeon)."]}}